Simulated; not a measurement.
{"formula": "Pb2(VO)3(SeO3)5", "space_group": "Pnma", "property": "a calculation that gave no result", "of": "relaxed structure and ground state", "method": {"name": "MS2", "program": "VASP 6.6.1", "in_general": "The crystal is relaxed with density functional theory in VASP, a plane-wave PAW code, using MS2, a meta-GGA functional, with spin. DFT starts from a learned potential's guess (PET-MAD or PET-OMat) where that lies near the starting structure, and from the starting structure too where the guess goes far. A few collinear magnetic orders are tried wherever a moment survives, and the relaxation keeps the starting symmetry unless such an order lowers it. All this is at 0 K, for perfectly ordered crystals, without zero-point energy, spin–orbit coupling, a Hubbard U or long-range dispersion forces. VASP gives the energies, forces and stresses, and our own optimiser moves the atoms and the cell, with the stress corrected for the finite cutoff. In our tests, runs on one structure settled in states up to 0.17 eV per atom apart, and volumes were up to 8% too small."}, "notes": ["Its times may leave out other runs that it had begun."], "structure": {"relaxed_in": null, "starting_structure": "a measured one from the Crystallography Open Database", "before_relaxation": {"space_group": "Pnma", "cell": {"a": 17.013, "b": 10.71, "c": 9.059}, "sites": [["Pb", "4c", 0.1918, 0.25, 0.1327], ["Pb", "4c", 0.2823, 0.25, 0.644], ["V", "4c", 0.4787, 0.25, 0.5202], ["V", "8d", 0.1573, 0.5075, 0.4729], ["Se", "4c", 0.0622, 0.25, 0.6052], ["Se", "8d", 0.0455, 0.0188, 0.1835], ["Se", "8d", 0.1869, 0.519, 0.8268], ["O", "4c", 0.0421, 0.25, 0.7823], ["O", "4c", 0.4294, 0.25, 0.3704], ["O", "8d", 0.058, 0.1164, 0.0352], ["O", "8d", 0.0869, 0.605, 0.4687], ["O", "8d", 0.0887, 0.6137, 0.1181], ["O", "8d", 0.1191, 0.0821, 0.2867], ["O", "8d", 0.1292, 0.1309, 0.6037], ["O", "8d", 0.2156, 0.5633, 0.6531], ["O", "8d", 0.2422, 0.6227, 0.9207], ["O", "8d", 0.2488, 0.6019, 0.3646]]}}, "notes_on_the_results": {"notes": ["VASP ran short of memory."]}, "run_times": {"this_calculation": ["The learned potential PET-OMat, first guess at the structure, which DFT may not use (112 atoms): 21 s on 4 vCPUs (AMD EPYC).", "VASP, MS2 single point, 7 runs (112 atoms, 4 k-points, light settings): from 46 min to 83 min (spin-polarised) on 16 vCPUs (AMD EPYC), summing to 8.4 h.", "VASP, MS2 single point, 2 runs (112 atoms, 18 k-points, spin-polarised): 4.3 to 5.2 h each on 32 vCPUs (AMD EPYC).", "The learned potential PET-OMat, finite-difference Hessian to precondition DFT's relaxation (112 atoms): 43 s on 4 vCPUs (AMD EPYC).", "VASP, MS2 relaxation (112 atoms, 4 k-points, spin-polarised, 7 steps): 5.2 h on 32 vCPUs (AMD EPYC).", "VASP, MS2 single point, out of memory, 4 runs (112 atoms, 18 k-points, spin-polarised): 69 min to 1.7 h each on 32 vCPUs (AMD EPYC), summing to 5.5 h.", "VASP, check of an input that wasn't run, unfinished, 4 runs: 1 to 3 s each on 32 vCPUs (AMD EPYC), summing to 8 s.", "VASP, MS2 single point with band energies, out of memory, 2 runs (112 atoms, 18 k-points, spin-polarised): 80 min to 2.8 h each on 32 vCPUs (AMD EPYC).", "Together these used 911 vCPU-hours."]}}